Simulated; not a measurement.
{"formula": "Pd3Tl2S2", "space_group": "R-3m", "property": "surface energy and work function", "of": {"face": "(0 1 -1 2)", "terminations": ["half a plane of PdTl2, with S at 1.82 Å beneath it as cut", "half a plane of PdTl2, with S at 1.82 Å beneath it as cut"]}, "method": {"name": "r²SCAN on a slab", "program": "dft"}, "notes": ["The cut leaves half of one plane on each side, and a face that ends in a whole plane can have very different values.", "The cut breaks 14.6 Pd–Tl (2.91 to 2.94 Å), 5.8 Pd–Pd (2.94 Å), 2.9 Pd–S (2.34 Å) and 2.9 Tl–S (3.11 Å) bonds per nm², for the two new faces together.", "The slab's two sides end in the same planes, but their atoms may lie differently, so its energy and stress are their means, and any pair of numbers has one for each.", "The slab is bare and stoichiometric. A learned potential (PET-OMat) chose its cut and starting positions, from which r²SCAN relaxed it, with its middle held.", "The values leave out spin–orbit coupling."], "caution": "Some of these results are doubtful; see the notes after them.", "values": {"mean_surface_energy_J_per_m2": null, "work_function_eV": null}, "structure": {"cell": {"a": 5.887, "c": 14.14}, "sites": [["Pd", "9d", 0.5, 0, 0.5], ["Tl", "3a", 0, 0, 0], ["Tl", "3b", 0, 0, 0.5], ["S", "6c", 0, 0, 0.2802]], "relaxed_in": "r²SCAN", "starting_structure": "a calculated one from the Materials Project", "slab": {"atoms": 56, "thickness_A": 16.5, "surface_cell": {"a": 5.89, "b": 11.62, "gamma": 90.0}}}, "ground_state": {"method": "r²SCAN", "program": "dft", "energy_above_hull_meV_per_atom": 0, "magnetic_order": "none"}, "notes_on_the_results": {"notes": ["More than 3.5 Å below the face, neighbouring atoms move 0.6 Å against each other as the slab relaxes, so it may no longer be a piece of this crystal. So its figures are unreliable, and none is given as a value."], "on_the_method": {"known_error": "None applies, since it gives no value."}}, "run_times": {"this_property": ["The learned potential PET-OMat, first guess at the structure, which DFT may not use (7 atoms): 8 s on 4 vCPUs (Intel Xeon).", "The learned potential PET-OMat, screening and relaxations of candidate slabs, 3 runs (at most 112 atoms): from 56 s (1 face) to 5.8 min (12 faces) on 16 vCPUs, summing to 8.0 min.", "r²SCAN relaxation in a fixed cell (21 atoms, 49 k-points, cell with vacuum, 4 steps): 38 s on 4 vCPUs (Intel Xeon 6975P-C).", "r²SCAN relaxation in a fixed cell, 6 runs (cell with vacuum): from 44 s (21 atoms, 49 k-points, 5 steps) to 5.3 min (56 atoms, 28 k-points, 6 steps) on 16 vCPUs, summing to 14 min.", "r²SCAN single point, 4 runs: from 28 s (7 atoms, 1,400 k-points) to 2.1 min (7 atoms, 1,600 k-points) on 4 vCPUs, summing to 4.8 min.", "r²SCAN single point, 2 runs: 4 s (42 atoms, 60 k-points, cell with vacuum) and 4 s (14 atoms, 840 k-points) on one H100 GPU.", "r²SCAN single point, 8 runs: from 51 s (14 atoms, 840 k-points) to 2.7 min (56 atoms, 50 k-points, cell with vacuum) on 16 vCPUs (Intel Xeon), summing to 13 min.", "Together these used 9.9 vCPU-hours and 8 s of an H100.", "These runs were for 7 cuts of its faces together."]}}